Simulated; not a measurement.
{"formula": "Zr2Cr4Si5", "space_group": "Ibam", "property": "altermagnetism and spin splitting", "method": {"name": "r²SCAN", "program": "dft", "known_error": "Its classing of a given order agreed with a second analysis for all 137 antiferromagnets in our tests, so it is as sure as the calculated order and structure."}, "notes": ["The remaining notes are on the crystal's structure and ground state.", "r²SCAN puts the magnetic metals Cr, Fe and Co too low in energy beside many of their compounds, so one that has been made can seem unstable, most of all where that element is among its competing phases.", "r²SCAN can give a metal moments that are too large, or that the real one lacks, and can choose the wrong order."], "caution": "The crystal's structure or ground state is in some doubt; see the notes after the results.", "structure": {"cell": {"a": 7.671, "b": 16.182, "c": 4.983}, "sites": [["Zr", "8j", 0.1226, 0.1416, 0], ["Cr", "8g", 0, 0.3098, 0.25], ["Cr", "8j", 0.2456, 0.4391, 0], ["Si", "4a", 0, 0, 0.25], ["Si", "8j", 0.0744, 0.5633, 0], ["Si", "8j", 0.2062, 0.7882, 0]], "relaxed_in": "r²SCAN", "starting_structure": "a measured one from the Crystallography Open Database"}, "values": {"is_altermagnet": false, "largest_spin_moment_within_a_sphere_μB": 1.86, "best_other_order_less_best_altermagnet_meV_per_magnetic_atom": -31}, "ground_state": {"method": "r²SCAN", "program": "dft", "energy_above_hull_meV_per_atom": 18, "magnetic_order": "antiferromagnetic"}, "notes_on_the_results": {"notes": ["In the calculated order, spins are opposed in all of the Cr1–Cr1 pairs at 2.49 Å and in half of the Cr1–Cr2 pairs at 3.08 Å. An element's sites are numbered as they come in the structure. The real crystal's pattern can be another.", "It isn't an altermagnet, since an inversion takes one spin's atoms to the other's, which makes the two spins' bands the same at every k-point. Of the orders that were searched, the best altermagnet lies 31 meV per Cr higher. That compares the best order of each sort on the structure and k-points of the search's rougher runs, and so leaves out what each gains by relaxing.", "The remaining notes are on the crystal's structure and ground state.", "In its magnetic order, a distortion shifts atoms by up to 0.03 Å, which is averaged out in the structure that is given."]}}